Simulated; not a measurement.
{"formula": "GdVO2(SeO3)2", "space_group": "P2_1/m", "property": "orbital make-up of the electronic states", "method": {"name": "r²SCAN, with Löwdin's projections of the states", "program": "our DFT code", "known_error": "In our tests on 61 crystals, our DFT code and VASP agreed within 0.05 eV on a centre and 1 point on a share nine times in ten, but another choice of orbitals often changes a share by 10 to 60% of itself, and typically moves a centre by 0.1 eV, or by 0.3 for an early metal's d and 0.7 for a metal's p."}, "notes": ["Our DFT code projects the states on free atoms' orbitals, made orthogonal by Löwdin's method, and our own script averages over energy, so counts and shares are approximate.", "A shell's centre is the mean energy of the middle 80% of its filled states, over all its element's atoms, and its marks are the means around their 10% and 90% points. Its count includes its share of the bonds, so a formally empty shell has one too.", "What a shell has below the lowest energy that is counted, as in the 2s bands of N, O and F, is left out, so its count can be short.", "r²SCAN puts Gd's filled 4f states about 3 eV too high, and its empty ones too low.", "Energies are from the valence-band top, and states are counted down to −12 eV. A shell may have gaps between its marks, so its centre is a mean and needn't be a level. Weight in a distant band can pull a mark far out, and the centre too.", "The shares of the highest filled and the lowest empty state are means over any states that are degenerate with them. Those within 0.3 eV can differ, since a flatter band nearby can outweigh that state.", "The rest of the states lies in shells that aren't named, such as most elements' outer s, or in no orbital, as between the atoms. Most metals' empty p shells aren't projected on, so their neighbours' counts and shares take in part of that weight.", "The d shell of Gd is wide enough to take in part of the neighbours' states, so its weight in the filled states can be too high.", "These states are calculated without spin–orbit coupling, which would split Gd 4f and Se 4p.", "The remaining notes are on the crystal's structure and ground state.", "The gap in r²SCAN is typically 20 to 30% too narrow, by our tests.", "r²SCAN can choose the wrong magnetic order, or give one to a crystal that really has none."], "caution": "The crystal's structure or ground state is in some doubt; see the notes after the results.", "structure": {"cell": {"a": 6.742, "b": 6.965, "c": 13.589, "beta": 90.87}, "sites": [["Gd", "2e", 0.0782, 0.25, 0.0671], ["Gd", "2e", 0.6291, 0.25, 0.8624], ["V", "4f", 0.3785, 0.0089, 0.6182], ["Se", "2e", 0.0347, 0.25, 0.3485], ["Se", "2e", 0.1108, 0.25, 0.8393], ["Se", "2e", 0.55, 0.25, 0.1338], ["Se", "2e", 0.795, 0.25, 0.5929], ["O", "2e", 0.3087, 0.25, 0.5776], ["O", "2e", 0.3078, 0.25, 0.9178], ["O", "2e", 0.5761, 0.25, 0.3853], ["O", "2e", 0.7118, 0.25, 0.0384], ["O", "2e", 0.7955, 0.25, 0.7159], ["O", "2e", 0.9835, 0.25, 0.2281], ["O", "4f", 0.0245, 0.577, 0.1003], ["O", "4f", 0.0988, 0.5543, 0.6106], ["O", "4f", 0.3587, 0.5552, 0.4338], ["O", "4f", 0.3825, 0.0743, 0.1029], ["O", "4f", 0.4202, 0.0576, 0.733]], "relaxed_in": "r²SCAN", "starting_structure": "a measured one from the Crystallography Open Database"}, "values": {"filled_shells": {"Gd 5d": {"electrons_per_atom": 1.1, "centre_eV": -3.47, "lower_mark_eV": -6.7, "upper_mark_eV": -1.3}, "Gd 4f": {"electrons_per_atom": 7.1, "centre_eV": -2.77, "lower_mark_eV": -3.1, "upper_mark_eV": -2.3}, "V 3d": {"electrons_per_atom": 2.9, "centre_eV": -3.49, "lower_mark_eV": -5.5, "upper_mark_eV": -1.5}, "Se 4p": {"electrons_per_atom": 2.1, "centre_eV": -4.87, "lower_mark_eV": -6.4, "upper_mark_eV": -1.3}, "O 2p": {"electrons_per_atom": 4.8, "centre_eV": -2.72, "lower_mark_eV": -5.8, "upper_mark_eV": -0.8}}, "shares_within_0.3_eV_of_the_valence_band_top_percent": {"O 2p": 75, "Se 4p": 11, "V 3d": 1, "Gd 5d": 1, "Gd 4f": 1, "the rest": 11}, "shares_within_0.3_eV_of_the_conduction_band_bottom_percent": {"V 3d": 81, "O 2p": 16, "Se 4p": 1, "the rest": 1}, "shares_of_the_highest_filled_state_percent": {"O 2p": 82, "Se 4p": 7, "V 3d": 1, "the rest": 9}, "shares_of_the_lowest_empty_state_percent": {"V 3d": 86, "O 2p": 13, "the rest": 1}, "other_spins_edge_below_the_valence_band_top_eV": 0.01, "other_spins_edge_above_the_conduction_band_bottom_eV": 0.0, "top_and_bottom_have_opposite_spins": false}, "ground_state": {"method": "r²SCAN", "program": "our DFT code", "energy_above_hull_meV_per_atom": 0, "magnetic_order": "ferromagnetic", "kind_of_order_is_decided_in_this_method": false}, "notes_on_the_results": {"notes": ["The remaining notes are on the crystal's structure and ground state.", "The magnetic order is undecided, since the lowest states are too close to rank with confidence."]}, "run_times": {"this_property": ["Our DFT code, r²SCAN single point with density of states (48 atoms, 48 k-points, 288-point k-mesh for the density of states, spin-polarised): 18 min on 16 vCPUs (Intel Xeon)."]}}